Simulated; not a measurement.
{"formula": "CsPb2Br5", "space_group": "I4/mcm", "property": "the elastic constants, and the bulk, shear and Young's moduli", "method": {"name": "small strains, starting from the crystal as relaxed in rev-vdW-DF2", "program": "VASP 6.6.1", "run_in": "rev-vdW-DF2", "as_run": ["VASP strained the relaxed crystal, in rev-vdW-DF2."], "by_quantity": ["bulk modulus: rev-vdW-DF2, Hill's mean"], "in_general": "The cell is strained slightly along each independent direction, its atoms are relaxed, and the elastic constants are read from the stresses, in the ground state's own method and magnetic order. The moduli are Hill's means for a dense polycrystal at 0 K. They say how a perfect crystal gives at first, and nothing of when it yields or breaks. Our DFT code, VASP or ABINIT gives the forces and stresses, and our own scripts fit the constants to them. Outside our DFT code they also relax the atoms, and they correct VASP's stress for its cutoff."}, "notes": ["VASP strained the relaxed crystal, in rev-vdW-DF2."], "structure": {"cell": {"a": 8.491, "c": 14.956}, "sites": [["Cs", "4a", 0, 0, 0.25], ["Pb", "8h", 0.1644, 0.6644, 0], ["Br", "4c", 0, 0, 0], ["Br", "16l", 0.1515, 0.6515, 0.3685]], "relaxed_in": "rev-vdW-DF2", "starting_structure": "a calculated one from the Materials Project"}, "values": {"bulk_modulus_in_GPa": 18, "shear_modulus_in_GPa": 11, "Young's_modulus_in_GPa": 26}, "notes_on_the_results": {"notes": ["Elastic constants in GPa (atoms relaxed under strains of about 1%, x along a and y in the plane of a and b): C₁₁ = 37.1, C₁₂ = 21.8, C₁₃ = 9.7, C₃₃ = 19.0, C₄₄ = 10.6, C₆₆ = 17.3.", "A polycrystal, by Hill's mean: bulk modulus 17.8 GPa, shear modulus 10.5 GPa, Young's modulus 26.4 GPa, Poisson's ratio 0.25."]}, "run_times": {"this_calculation": ["The learned potential PET-OMat, finite-difference Hessian to precondition DFT's relaxation, 5 runs (16 atoms): 11 to 15 s each on 4 vCPUs (Intel Xeon), summing to 62 s.", "VASP, rev-vdW-DF2 relaxation in a fixed cell for the elastic constants, 5 runs (16 atoms, 32 k-points): from 3.8 min to 13 min (both of those: 2 steps) on 32 vCPUs (AMD EPYC), summing to 31 min.", "Together these used 16 vCPU-hours."]}}